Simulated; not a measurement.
{"formula": "Li2WO3(TeO3)", "space_group": "P2_1/c", "property": "relaxed structure and formation energy", "method": {"name": "r²SCAN", "program": "our DFT code", "known_error": "On oxides and halides in our tests, it missed measured formation enthalpies by 0.07 eV per atom and volumes by 1% on average. Its competing phases and elements may have used any of our builds. Put on one zero, their energies agreed within 0.13 meV per atom in nine of ten, but about one magnetic run in fifty ended in another state."}, "notes": ["A learned potential took the relaxation's first steps, and DFT finished it. No distortion of lower symmetry was looked for, except any that an order of spins or orbitals brings, so the crystal may be unstable against one.", "The values with spin–orbit coupling rest on a further run, with no atom moved. All the others leave it out. In our tests on six compounds, our DFT code and VASP differed by 0.01 eV per atom on average in the coupling's effect on the formation energy.", "The hull is built from a list of measured and predicted phases of these elements, in the same method. Most of those were relaxed by a learned potential and then loosely by DFT, which in a few left the potential's cell as it was.", "In our tests the cohesive energies of 22 transition metals missed by 0.4 eV per atom on average, and a compound carries its elements' errors in proportion.", "A label such as Li1 counts that element's sites, in the structure's order.", "The formation energy is relative to bcc Li, bcc W, trigonal Te and O₂ molecules.", "Our list of phases has no other structure of this formula, so none was compared.", "In a wide-gap oxide of Ti, V, Nb, Ta, Mo or W, the gap in r²SCAN is typically 0 to 15% below the measured edge of absorption, by our tests.", "With spin–orbit coupling a gap in r²SCAN is usually too narrow, so it needn't be nearer the real one than the gap without."], "caution": "Some of these results are doubtful; see the notes after them.", "structure": {"cell": {"a": 5.39, "b": 12.977, "c": 8.507, "beta": 124.83}, "sites": [["Li", "4e", 0.0423, 0.0674, 0.2391], ["Li", "4e", 0.262, 0.1449, 0.0192], ["W", "4e", 0.4756, 0.0926, 0.7567], ["Te", "4e", 0.1805, 0.7041, 0.932], ["O", "4e", 0.1582, 0.0564, 0.7629], ["O", "4e", 0.1928, 0.6924, 0.7092], ["O", "4e", 0.2214, 0.2486, 0.6917], ["O", "4e", 0.3058, 0.0211, 0.1622], ["O", "4e", 0.314, 0.0928, 0.5087], ["O", "4e", 0.3299, 0.6569, 0.4678]], "relaxed_in": "r²SCAN", "before_relaxation": {"source": "a measured one from the Crystallography Open Database", "space_group": "P2_1/c", "cell": {"a": 5.395, "b": 12.944, "c": 8.527, "beta": 124.87}, "sites": [["Li", "4e", 0.043, 0.068, 0.2361], ["Li", "4e", 0.265, 0.146, 0.0212], ["W", "4e", 0.4721, 0.0929, 0.7549], ["Te", "4e", 0.1828, 0.7042, 0.9321], ["O", "4e", 0.1566, 0.0557, 0.7604], ["O", "4e", 0.1961, 0.6929, 0.7114], ["O", "4e", 0.2197, 0.2482, 0.6932], ["O", "4e", 0.3086, 0.0201, 0.1636], ["O", "4e", 0.3123, 0.0929, 0.5081], ["O", "4e", 0.331, 0.6574, 0.4691]]}}, "values": {"formation_energy_eV_per_atom": -2.013, "energy_above_hull_meV_per_atom": 0, "cohesive_energy_eV_per_atom": 5.06, "band_gap_eV": 4.02, "gap_is_direct": false, "least_direct_gap_eV": 4.04, "density_g_per_cm3": 5.73, "volume_Å3_per_atom": 12.21, "magnetic_order": "none", "formation_energy_with_spin_orbit_eV_per_atom": -2.002, "band_gap_with_spin_orbit_eV": 3.9, "least_direct_gap_with_spin_orbit_eV": 3.93, "dimensions_of_bonding": 3, "is_polar": false, "nearest_neighbours_Å": {"W–O": 1.76, "Te–O": 1.88, "Li–O": 1.92}, "neighbours": {"Li1": "5 O (4 at 1.92 to 2.11 and 1 at 2.69 Å) [1 more O at 3.03 Å]", "Li2": "5 O at 1.95 to 2.23 Å", "W": "6 O (3 at 1.76 to 1.80 and 3 at 2.09 to 2.33 Å) [WO₆ octahedron, uneven bonds, angles 76 to 103°]", "Te": "3 O (1 at 1.88, 1 at 1.93 and 1 at 1.94 Å) [TeO₃ trigonal pyramid]", "O1": "1 W at 1.80 Å and 2 Li at 1.93 and 2.23 Å", "O2": "1 Te at 1.94 Å, 1 W at 2.09 Å and 1 Li at 2.17 Å", "O3": "1 Te at 1.88 Å, 2 Li at 2.12 and 2.69 Å and 1 W at 2.33 Å", "O4": "1 W at 1.76 Å and 2 Li at 1.95 and 1.97 Å", "O5": "1 W at 1.76 Å and 1 Li at 1.92 Å", "O6": "1 Te at 1.93 Å, 2 Li at 2.11 and 2.14 Å and 1 W at 2.12 Å"}, "shortest_distances_of_other_pairs_Å": {"Li–Li": 2.91, "Li–W": 3.12}, "lowest_mixture_of_other_formulas": [{"formula": "Li2WO4", "space_group": "R-3", "share_of_atoms": 0.7, "formation_energy_eV_per_atom": -2.422, "structure_is_from": "the Materials Project"}, {"formula": "TeO2", "space_group": "P4_32_12", "share_of_atoms": 0.3, "formation_energy_eV_per_atom": -1.056, "structure_is_from": "the Materials Project"}], "energy_above_that_mixture_meV_per_atom": -1}, "measured": ["Measured at 293 K: a = 5.395 Å, b = 12.944 Å, c = 8.527 Å and β = 124.87° (Nguyen and Halasyamani, Inorganic Chemistry, 2012; COD 4330276). The relaxed volume is the same. In the measured cell, the relaxed fractional coordinates put every atom within 0.03 Å of its measured place.", "Measured: density 5.729 g/cm³ (calculated from unit cell).", "Measured: volume 12.21 Å³/atom (293 K, diffraction)."], "notes_on_the_results": {"notes": ["Through its 5 O, Li1 shares edges with 1 Li and 1 Te, and corners with 2 Li (Li–O–Li 105 to 118°) and 5 W. Through its 5 O, Li2 shares edges with 1 Li and 1 W, and corners with 2 Li (Li–O–Li 105 to 118°), 3 W and 3 Te. Through its 6 O, W shares an edge with 1 Li, and corners with 8 Li and 3 Te. Through its 3 O, Te shares an edge with 1 Li, and corners with 3 Li and 3 W.", "The relaxed crystal is itself among the listed phases, one from the Materials Project, and the Materials Project or the COD lists a sample in its space group.", "No moments survive from a start with parallel spins.", "The band gap is indirect, from Γ to a point near k = (0.02, 0.06, −0.41). The least direct gap lies at Γ. Here k is in the reciprocal axes of the conventional cell.", "Its band edges weren't searched for again with spin–orbit coupling, so its gap with that may be too wide."]}, "run_times": {"relaxation_and_ground_state": ["The learned potential PET-MAD, first guess at the structure, which DFT may not use (40 atoms): 13 s on 4 vCPUs (Intel Xeon).", "Our DFT code, r²SCAN single point, 2 runs (40 atoms): 18 s (80 k-points) and 65 s (20 k-points, spin-polarised) on 16 vCPUs.", "Our DFT code, r²SCAN single point (40 atoms, 12 k-points): 20 s on 4 vCPUs (Intel Xeon).", "Our DFT code, r²SCAN relaxation (40 atoms, 20 k-points, 9 steps): 73 s on 16 vCPUs (Intel Xeon).", "Our DFT code, r²SCAN single point with band energies, 2 runs (40 atoms, 20 k-points): 17 s (bands at 22 k-points) and 62 s (bands at 80 k-points) on 16 vCPUs.", "Our DFT code, r²SCAN+SOC single point with band energies (40 atoms, 12 k-points, bands at 12 k-points): 37 s on 16 vCPUs (Intel Xeon).", "Together these used 75 vCPU-minutes."]}}